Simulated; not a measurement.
{"formula": "Al2MoO6", "space_group": "P4_2/mnm", "property": "point defect", "of": {"defect": "Sm on Mo's site"}, "method": {"name": "HSE06 supercell at one k-point, with the atoms held where r²SCAN left them after a search in PBEsol, and corrected for its size, with the 4f electrons of Sm held in the core, as many as Sm³⁺ has", "program": "VASP 6.6.1, with our DFT code for the band gap and the permittivities, and pydefect 0.10.1 for the correction", "known_error": "This sort of defect wasn't checked systematically, but donors' levels deeper than 0.1 eV were 0.3 eV from measured ones on average, and anion vacancies' 0.5 eV; any level at which the 4f shell of Sm gains or loses an electron is missing, and so is any charge that needs one; it binds localised holes less deeply than our study in r²SCAN, by up to 2 eV in the widest gaps."}, "notes": ["The 4f electrons of Sm are held in the core, so any band edge, level or trapping that they would bring is left out.", "Only the nearest neighbours are listed, so longer bonds may be left out.", "The remaining notes are on the crystal's structure and ground state.", "The gap in r²SCAN is typically 20 to 30% too narrow, by our tests."], "caution": "Some of these results are doubtful; see the notes after them.", "structure": {"cell": {"a": 4.487, "c": 8.572}, "sites": [["Al", "4e", 0, 0, 0.336], ["Mo", "2a", 0, 0, 0], ["O", "4f", 0.305, 0.305, 0], ["O", "8j", 0.3019, 0.3019, 0.3338]], "relaxed_in": "r²SCAN", "starting_structure": "a calculated one from the Alexandria database"}, "values": {"host_band_gap_eV": 2.21, "stable_charges": null, "transition_levels": [{"charges": "0/-1", "above_valence_band_eV": null, "below_conduction_band_eV": null}, {"charges": "-1/-2", "above_valence_band_eV": null, "below_conduction_band_eV": null}, {"charges": "-2/-3", "above_valence_band_eV": 0.94, "below_conduction_band_eV": 1.27}]}, "ground_state": {"method": "r²SCAN", "program": "our DFT code", "energy_above_hull_meV_per_atom": 60, "magnetic_order": "none"}, "notes_on_the_results": {"notes": ["Charges from +1 to −3 were calculated, in a supercell of 90 atoms whose images lie 9.7 Å apart. There, at one mean-value k-point, away from Γ, VASP relaxed 17 defect structures with PBEsol, and then, with r²SCAN, the best at each charge that the defect held. A relaxation stops, often at its first step in the second functional, once it is predicted to gain under 4 meV more in the first or 8 meV in the second, and that gain is counted. One that runs out of steps may have up to 50 meV left. The size correction (after Kumagai and Oba) uses a static permittivity of 25.", "VASP then ran HSE06 on two of the defect's structures and on the perfect cell, with the atoms held. Those are the states that were stable in r²SCAN or might become so, and the hybrid hasn't tested any other charge. The valence-band top is the perfect cell's highest level, moved by r²SCAN's step from its k-point to the true top, and the gap of 2.2 eV is HSE06's by our DFT code.", "As the Fermi level rises through the gap, the defect's charge seems to go from 0 to −1, then −2, then −3. (0/−1) isn't settled: at a charge of 0, a further hole may well be held like the one before it, but this method can't show by how much. (−1/−2) isn't settled: at a charge of −1, a further hole may well be held like the one before it, but this method can't show by how much. (−2/−3) lies 0.94 eV above the valence-band top and 1.27 eV below the conduction-band bottom. It isn't known whether the defect can turn positive.", "Counting from the valence-band top, the study from r²SCAN's energies, in the same gap, has (0/−1) not settled; (−1/−2) not settled; (−2/−3) at 1.10 eV. That study's energy at a charge of −2 isn't plain r²SCAN's, whose self-interaction tends to spread a carrier. The trapped hole's energy is taken from its orbital, as calculated in the same structure without that carrier. Not all of that study's levels are settled.", "At a charge of −3, it has 6 O at 2.19 to 2.23 Å, where Mo had 6 O at 1.90 to 1.94 Å. At a charge of −2, with one unpaired electron and 58% of the atoms' spin on one O, it has 6 O at 2.18 to 2.26 Å, where Mo had 6 O at 1.90 to 1.94 Å.", "At a charge of −2, HSE06 leaves a force of 1.0 eV/Å, net of any in the perfect cell, on an atom, so that state might gain up to some tenths of an eV by relaxing. With self-interaction taken out, the study in r²SCAN traps a hole 1.10 eV from the valence-band top, at a charge of −2. Methods can differ by half an eV or more on such a carrier, even on one structure."]}, "run_times": {"this_property": ["Our DFT code, r²SCAN single point (18 atoms, 75 k-points): 9 s on 4 vCPUs (AMD EPYC).", "Our DFT code, HSE06 single point (18 atoms, 108 k-points): 31 s on 16 vCPUs (AMD EPYC).", "Our DFT code, r²SCAN single point with band energies (18 atoms, 128 k-points, bands at 4 k-points): 13 s on 4 vCPUs (Intel Xeon Platinum 8375C).", "Our DFT code, r²SCAN DFPT Γ-point phonons, permittivity and Born charges with their ground state (18 atoms, 128 k-points, further k-points of its own for the field's response): 5 s on one H100 GPU.", "pydefect, finite-size charge corrections, 27 runs: 1 to 4 s each on 4 vCPUs, summing to 65 s.", "Its runs, timed or not, include those on the perfect crystal, and the semilocal search for the defect's structures."]}}